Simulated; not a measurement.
{"formula": "Ta3GaC2", "space_group": "P6_3/mmc", "property": "surface energy and work function", "of": {"face": "(1 0 -1 0)", "termination": "0.5 Ga (out of TaGa), with Ta (out of TaC) at 0.89 Å, C (out of TaC) at 1.79 Å, TaGa0.5 (out of TaGa) at 2.68 Å and TaC at 3.57 Å beneath it as cut"}, "method": {"name": "r²SCAN on a slab", "program": "dft", "known_error": "In our r²SCAN tests, work functions were 0.2 eV too low on average and up to 0.7 (37 faces of 16 crystals), and five elements' mean surface energies within 21% of measurement; compounds' are untested."}, "notes": ["The surface stress is rough: in our test on one face of a metal, it went from 0.8 to 1.9 N/m with the mesh and the thickness.", "The cut isn't flat, but goes round some atoms.", "The cut breaks 34.1 Ta–Ta (3.10 to 3.13 Å), 13.6 Ta–C (2.19 to 2.21 Å), 6.8 Ga–Ga (3.10 Å) and 6.8 Ta–Ga (2.81 Å) bonds per nm², for the two new faces together.", "The slab is bare and stoichiometric. A learned potential (PET-OMat) chose its cut and starting positions, from which r²SCAN relaxed it. A reconstruction may have been missed, and no other thickness was tried.", "The values leave out spin–orbit coupling."], "structure": {"cell": {"a": 3.095, "c": 18.964}, "sites": [["Ta", "2a", 0, 0, 0], ["Ta", "4f", "1/3", "2/3", 0.1354], ["Ga", "2b", 0, 0, 0.25], ["C", "4f", "1/3", "2/3", 0.5689]], "relaxed_in": "r²SCAN", "starting_structure": "a calculated one, made by putting other elements into a structure from the Materials Project or the Crystallography Open Database and relaxing it with the learned potential PET-OMat", "slab": {"atoms": 48, "thickness_A": 10.7, "surface_cell": {"a": 3.1, "b": 18.96, "gamma": 90.0}}}, "values": {"surface_energy_J_per_m2": 2.13, "work_function_eV": 3.84, "tensile_surface_stress_averaged_over_directions_N_per_m": 1.8, "outer_atoms_move_out_from_slab_middle_A": {"Ga": -0.15}}, "ground_state": {"method": "r²SCAN", "program": "dft", "energy_above_hull_meV_per_atom": 0, "magnetic_order": "none"}, "run_times": {"this_property": ["The learned potential PET-OMat, first guess at the structure, which DFT may not use (12 atoms): 10 s on 4 vCPUs (AMD EPYC).", "The learned potential PET-OMat, screening and relaxations of candidate slabs, 4 runs: from 38 s to 2.5 min (both of those: at most 112 atoms, 1 face) on 16 vCPUs, summing to 6.1 min.", "r²SCAN relaxation in a fixed cell (48 atoms, 24 k-points, cell with vacuum, 7 steps): 5.1 min on 4 vCPUs (Intel Xeon Platinum 8488C).", "r²SCAN relaxation in a fixed cell, 2 runs (cell with vacuum, 5 steps): 10 s (12 atoms, 144 k-points) and 84 s (48 atoms, 24 k-points) on 16 vCPUs (AMD EPYC).", "r²SCAN single point, 5 runs: from 21 s (12 atoms, 1,296 k-points) to 2.7 min (12 atoms, 1,350 k-points) on 4 vCPUs, summing to 6.7 min.", "r²SCAN single point (48 atoms, 54 k-points, cell with vacuum): 1.9 min on 16 vCPUs (AMD EPYC).", "Together these used 3.3 vCPU-hours.", "These runs were for 3 cuts of its faces together."]}}